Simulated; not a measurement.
{"formula": "Sr2Ir3Sb4", "space_group": "Fmmm", "property": "Bader charges", "method": {"name": "r²SCAN, with Bader's analysis of the density", "program": "our DFT code", "known_error": "In our tests on over 100 crystals, our DFT code's and VASP's mean charges of an element differed by 0.01 e in the median, and by about 0.3 e at most, in perchlorates, where our DFT code's match a calculation with all the electrons."}, "notes": ["Sites are numbered by element in the order of the structure's list, and are given only where an element's atoms differ by 0.05 e or more.", "A Bader charge is not an oxidation state: in a salt it's usually smaller, and in an alloy it also counts how the atoms share the space.", "Our own script averages the atoms' charges, and gives any maximum of the density on a bond between two like atoms of a non-metal or metalloid to those atoms.", "Electrons between the atoms, as in an electride, count as an atom's unless the density has a maximum there.", "The values leave out spin–orbit coupling."], "values": {"mean_charges_e": {"Sr": 1.42, "Ir": -0.9, "Sb": -0.04}, "charges_of_unlike_sites_e": {"Ir1": -0.98, "Ir2": -0.86}, "mean_basin_volumes_Å3": {"Sr": 18.9, "Ir": 22.6, "Sb": 27.7}}, "structure": {"cell": {"a": 5.964, "b": 10.538, "c": 13.769}, "sites": [["Sr", "8i", 0, 0, 0.3731], ["Ir", "4a", 0, 0, 0], ["Ir", "8e", 0.25, 0.25, 0], ["Sb", "16m", 0, 0.1608, 0.1459]], "relaxed_in": "r²SCAN", "starting_structure": "a calculated one from the Alexandria database"}, "ground_state": {"method": "r²SCAN", "program": "our DFT code", "energy_above_hull_meV_per_atom": 129, "magnetic_order": "none"}, "run_times": {"this_property": ["Our DFT code, r²SCAN single point with Bader charges (9 atoms, 480 k-points): 38 s on 4 vCPUs (AMD EPYC)."]}}